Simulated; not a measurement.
{"fragment": "CH3", "formula": "CH3", "covered_by": "N(CH3)2*, 4 in the cell, or 3.6 a nm²", "face": "Mo(321)", "about": "Part of a network of reactions for the thermal atomic layer deposition of Mo on itself. The slab was cut from the crystal at rev-vdW-DF2's lattice (a = 3.149 Å), and is 8.2 Å thick, with its lowest 45% of atoms held. It has narrow (110) terraces, between close-packed steps. In rev-vdW-DF2's tests of this slab with Cl, CO and an adatom, a finer k-mesh than the energies' moved an energy of adsorption by up to 0.02 eV (0.9%), a wider cell (where the site was the same) by 0.010 eV (0.5%), and more held layers by 0.007 eV (0.4%), where the percentages are of those energies' mean size.", "method": "Plane-wave PAW DFT in our DFT code. rev-vdW-DF2 made the structures and vibrations, from starts that learned potentials proposed, and r²SCAN+rVV10, optB88-vdW and RPBE are single points on those structures. optB88-vdW is close kin to rev-vdW-DF2, so their agreement shows little. RPBE has no dispersion, so it binds large fragments too weakly, to the slab and to each other. A star marks what is adsorbed. Energies are electronic, with no zero-point energy unless they say so. PET-MAD ran with D3 dispersion. The slab is Mo66, with its lowest 30 atoms held, in a cell of 1.11 nm² by 25 Å, with a dipole correction. Its k-mesh is 2×2 shifted for structures and 3×3 for energies, which are extrapolated from a Gaussian smearing of 0.2 eV. Each energy had a search for lower electronic states. rev-vdW-DF2's also tested for a magnet, and the other methods have spin only where it found one. In a bond or a structure the slab's atoms are marked (s) and the layer's (l), and z is from the slab's highest atom under the layer alone. Atoms count as bonded within 1.22 times the sum of their covalent radii plus 0.1 Å, and hollows of different stacking aren't told apart. Wavenumbers are with the slab held still, so by the reduced mass the stretch of a bond to one of its atoms is too low, by up to about half where that atom is much the lighter. The layer is held still too, so the stretch of a heavy atom's bond to one of its light atoms can be several times too low. The layer's copies are spectators, and whatever the equation names is added to them. Every structure has that same count, which stay whole on the slab but are arranged anew, and its energy is taken against the layer alone, as its own search arranged it, which needn't be the lowest way. What is added can squeeze the spectators into the rest of a small cell, which can cost more than on a wide face at this coverage. Only a metal atom that is added, bare or in a complex, may bond to spectators, and not if one of its ligands is their like. Any other bond to one counts as another species, and so as another step. Whether such a layer would form, or last at a process's temperature, isn't tested here.", "the_layer_alone_in_rev-vdW-DF2": {"copies_by_their_bonds": {"N to 2 Mo": 4}}, "known_errors": ["Against 9 binding energies of H, O and small molecules on Ru, Rh and Ir, derived from measurements, the mean absolute error was 0.33 eV (29% of the mean size) in rev-vdW-DF2, 0.49 (43%) in r²SCAN+rVV10, 0.33 (29%) in optB88-vdW and 0.29 (25%) in RPBE. In rev-vdW-DF2, all of them were too strong. RPBE's error is mostly that of NH₃ and two alkanes, which it binds too weakly or not at all. In rev-vdW-DF2, 7 differences between them of over 0.2 eV (0.61 on average) were 25% off, and 100% had the right sign. So rev-vdW-DF2 missed our pass mark (0.2 eV and 25%, with differences under 50% off and 85% right in sign). Trends between faces are barely tested. No measured case had a halogen, a precursor or a large ligand, or was on Mo or a compound.", "That check is of clean faces. Among spectators only two values were checked, water's binding among O on Ru and CO's barrier to burning among O on Rh (with 0.44 of a layer, against the measured 0.5), and the mean absolute error was 0.18 eV (20% of the mean size) in rev-vdW-DF2, 0.33 (37%) in r²SCAN+rVV10, 0.18 (21%) in optB88-vdW and 0.27 (30%) in RPBE. These are too few for a pass.", "A lower arrangement may exist. A fragment that is no step's reactant has seldom had such a start.", "Of 161 random states and tops on covered faces, a search twice as long from another seed found one lower by over 0.1 eV for 29 (18%), by 1.12 eV at most, and only a higher one for 25. It found one for 1 of the 2 that had none.", "In 14 random cases with no spin in the narrower cells, VASP's r²SCAN+rVV10 gave the saddles' heights over their two ends within 0.008 eV of this program's on average (1.0% of their mean size), and 0.04 eV at worst."], "search": "The learned potential PET-MAD relaxed 68 starts, and then 32 changes to the lowest. One more had DFT's state on the clean face, held while the spectators settled. Some were set aside, as a spectator broke up (14 starts). Another learned potential relaxed the lowest again. DFT relaxed 3 of the proposed structures.", "reaction": "CH3(g) → CH3*", "its_energy_eV": {"covered": {"rev-vdW-DF2": -2.32, "r²SCAN+rVV10": -2.28, "optB88-vdW": -2.21, "RPBE": -1.43, "range": "0.89 eV, 43% of their mean size (0.11 eV without RPBE)", "signs": "agree"}, "clean": {"rev-vdW-DF2": -2.82, "r²SCAN+rVV10": -2.82, "optB88-vdW": -2.76, "RPBE": -2.34}}, "rise_from_the_clean_face_eV": {"rev-vdW-DF2": 0.5, "r²SCAN+rVV10": 0.55, "optB88-vdW": 0.55, "RPBE": 0.91, "range": "0.41 eV, 65% of their mean size (0.05 eV without RPBE)", "signs": "agree"}, "in_rev-vdW-DF2": {"bonded": "C to 3 Mo; H to 1 Mo", "bonded_on_the_clean_face": "C to 2 Mo", "bonds_to_the_slab_Å": {"C1–Mo(s)": [2.26, 2.37, 2.54], "H4–Mo(s)": [2.17]}, "own_bonds_Å": {"C1–H2": 1.12, "C1–H3": 1.13, "C1–H4": 1.13}, "bader_charge_e": -0.57, "bader_charges_e": {"C1": -0.55, "H2": 0.01, "H3": -0.01, "H4": -0.02}, "work_function_eV": {"the_layer_alone": 3.26, "with_it": 3.18}, "wavenumbers_cm-1": "223 285 385 432 490 565 1195 1242 1288 2527 2669 2793", "to_the_nearest_spectators_Å": ["H4–H(l) 2.22", "H2–H(l) 2.37", "H4–H(l) 2.38"], "structure_Å": "C1 0.00 0.00 0.46; H2 -0.29 0.83 1.15; H3 -0.80 -0.79 0.59; H4 0.91 -0.48 0.93; Mo(s) -1.16 -0.82 -1.64; Mo(s) 1.85 -0.22 -1.00; Mo(s) -0.11 1.73 -0.99; H(l) 2.64 0.01 2.23; H(l) -2.61 0.83 1.68; H(l) 1.25 -2.70 1.68"}, "run_times": ["a search for a fragment's layers with the learned potential PET-MAD (156 atoms): 4,475 s on 16 vCPUs (AMD EPYC).", "anneals by molecular dynamics, and relaxations with a learned potential, and not DFT (102 atoms): 119 s on one shared H100.", "relaxations with a learned potential, and not DFT, 2 runs (102 to 106 atoms): 1 to 2 s each on one shared H100.", "rev-vdW-DF2 relaxation of a slab in our DFT code, 7 runs (102 to 106 atoms): 76 to 367 s each on 16 vCPUs (AMD EPYC, Intel Xeon).", "rev-vdW-DF2 single point on a slab in our DFT code, with a search for lower electronic states, 3 runs (102 to 106 atoms): 28 to 962 s each on 16 vCPUs (AMD EPYC, Intel Xeon).", "a search for a fragment's poses with the learned potential PET-MAD (70 atoms): 120 s on 16 vCPUs (Intel Xeon).", "a search for a fragment's poses among spectators with the learned potential PET-MAD (106 atoms): 349 s on 16 vCPUs (Intel Xeon).", "a search for spectators' places around a held fragment with the learned potential PET-MAD (106 atoms): 160 s on 16 vCPUs (Intel Xeon).", "r²SCAN+rVV10 single point on a slab in our DFT code, with a search for lower electronic states, 2 runs (102 to 106 atoms): 163 to 228 s each on 16 vCPUs (AMD EPYC).", "optB88-vdW single point on a slab in our DFT code, with a search for lower electronic states, 2 runs (102 to 106 atoms): 80 to 95 s each on 16 vCPUs (AMD EPYC).", "RPBE single point on a slab in our DFT code, with a search for lower electronic states, 2 runs (102 to 106 atoms): 70 to 81 s each on 16 vCPUs (AMD EPYC).", "rev-vdW-DF2 force constants of an adsorbate by finite differences in our DFT code (106 atoms): 481 s on 16 vCPUs (AMD EPYC)."]}